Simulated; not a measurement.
{"material": "amorphous Sc₀.₈Ga₀.₂O₁.₅ on GaN", "family": "amorphous insulators on GaN and silicon carbide", "design": {"channel": "GaN", "host": "Sc", "guest": "Ga", "share": 0.2, "nitrogen": 0}, "what": "one cell of amorphous Sc₀.₈Ga₀.₂O₁.₅", "formula": "Ga9Sc35O66", "method": "Quenched from the melt with the learned potential PET-MAD, which also gave the vibrations, and relaxed with its cell in r²SCAN (our DFT code). The gap with vibrations is from one snapshot, so its difference from the gap at rest is noisy. A gap is at Γ. It passes over one filled level for every 20 anions, and up to as many empty ones that are spread over fewer than ten atoms. Our DFT code is version 0.2.0, and VASP is version 6.6.1, in our patched build r10. PET-MAD gives forces in two ways, as the gradient of its energy and by a quicker direct prediction, which needn't agree with it. This cell was quenched with the gradient, and the glasses in the method's own check against measurements with the direct forces. The optical permittivity is from r²SCAN in VASP.", "check_against_measurements": {"summary": "Barriers for holes were compared with 18 photoemission values from three groups, mostly of simple oxides on GaN. A change of insulator within one group's values was 0.63 eV off, against 1.03 eV for predicting no change, but among the metal oxides alone it was hardly better than predicting no change. Barriers for electrons failed the same check (1.6 eV off, no better than no change), and oxynitrides, the interface's own dipole and the other properties are unchecked.", "properties": {"barrier for holes": {"bar": "missed, with an error in a change of 0.63 eV, where 0.5 was allowed and predicting no change gives 1.03", "least_change_taken_as_resolved": "0.65 eV"}}, "failed": {"barrier for electrons": "an error in a change of 1.63 eV, against a bar of 0.50 and 1.60 for predicting no change"}}, "known_limit": "Against 12 measured cases on GaN and SiC, ten of this method's conduction edges were within about 0.8 eV, as often high as low. MgO's was about 3 eV too low, and that of an oxide of Al and Ti 1.5 eV too high. So a change in the barrier for electrons between insulators was no better than predicting none.", "caveats": ["By our own rule, a cell is partly crystallised if its cations' strongest Bragg peak is over half a perfect crystal's. Glassy ones have 0.15 to 0.4 of it, and some lie between.", "The hybrid's gaps of these glasses can miss those of real films by about 2 eV either way. Silica's is 9.9 eV against a measured 8.9 (Afanas'ev and Stesmans, 2000), and MgO's barriers on GaN are 2.3 eV for holes and 0.1 for electrons, against a measured 1.2 and 2.8 (Supardan and colleagues, 2019)."], "quench_ps": 14.4, "partly_crystallised": false, "density_g_cm3": 3.931, "optical_permittivity_zz": 4.03, "gap_ev": {"r2scan": 4.131, "hse06": 5.24, "dielectric_dependent_pbe0": 5.971, "dielectric_dependent_pbe0_with_vibrations": 5.67}, "cations": {"Ga": {"anions_around": 4.333, "median_bond_angstrom": 1.875}, "Sc": {"anions_around": 5.886, "median_bond_angstrom": 2.119}}, "largest_force_left_ev_angstrom": 0.042, "structure_from_learned_potential": {"lattice_angstrom": [[11.152, 0.0, 0.0], [0.0, 11.152, 0.0], [0.0, 0.0, 11.152]], "sites_fractional": [["Sc", 0.1366, 0.4948, 0.8435], ["O", 0.9558, 0.1197, 0.3276], ["O", 0.9597, 0.8885, 0.1648], ["Sc", 0.6337, 0.0257, 0.0785], ["Sc", 0.9217, 0.6578, 0.35], ["Sc", 0.778, 0.7878, 0.1258], ["O", 0.0128, 0.0058, 0.5342], ["Sc", 0.3503, 0.03, 0.9907], ["Sc", 0.638, 0.3338, 0.6661], ["O", 0.9348, 0.3121, 0.9234], ["Ga", 0.8284, 0.4208, 0.4487], ["O", 0.5892, 0.2112, 0.4982], ["Sc", 0.6045, 0.5638, 0.9238], ["Sc", 0.119, 0.1251, 0.2421], ["Sc", 0.4059, 0.8207, 0.4954], ["Sc", 0.2916, 0.4374, 0.1288], ["O", 0.7659, 0.9824, 0.485], ["Sc", 0.5825, 0.6147, 0.4129], ["Sc", 0.8102, 0.7907, 0.8539], ["O", 0.2608, 0.4298, 0.7337], ["O", 0.0985, 0.2914, 0.4949], ["O", 0.7601, 0.5468, 0.3727], ["O", 0.4041, 0.3558, 0.0118], ["Sc", 0.8129, 0.825, 0.5857], ["O", 0.1479, 0.9004, 0.7022], ["O", 0.6114, 0.8621, 0.1598], ["Ga", 0.8461, 0.5183, 0.7162], ["O", 0.1169, 0.9566, 0.3363], ["O", 0.7255, 0.4537, 0.815], ["O", 0.5177, 0.6173, 0.7638], ["O", 0.6972, 0.2026, 0.7813], ["O", 0.8673, 0.6287, 0.1659], ["O", 0.211, 0.6583, 0.8303], ["Sc", 0.3431, 0.3055, 0.8452], ["Sc", 0.1745, 0.8476, 0.2034], ["Sc", 0.3766, 0.715, 0.8493], ["O", 0.7915, 0.9389, 1.0], ["O", 0.8213, 0.255, 0.4255], ["O", 0.3244, 0.5886, 0.2207], ["O", 0.2872, 0.126, 0.8499], ["Sc", 0.2515, 0.3187, 0.3826], ["O", 0.6405, 0.7561, 0.5291], ["O", 0.2361, 0.7858, 0.4512], ["O", 0.1701, 0.3238, 0.9268], ["Sc", 0.7579, 0.3062, 0.9226], ["Sc", 0.8229, 0.2107, 0.2206], ["O", 0.0425, 0.0006, 0.9034], ["O", 0.4721, 0.0744, 0.6792], ["Sc", 0.2477, 0.6264, 0.377], ["O", 0.3819, 0.3056, 0.505], ["Ga", 0.1512, 0.9184, 0.5029], ["O", 0.2771, 0.1437, 0.3545], ["O", 0.1643, 0.3199, 0.2098], ["Ga", 0.9459, 0.9963, 0.0393], ["O", 0.1562, 0.78, 0.0458], ["O", 0.4889, 0.995, 0.405], ["Sc", 0.3223, 0.9739, 0.7292], ["O", 0.6632, 0.867, 0.7526], ["O", 0.7122, 0.6932, 0.9745], ["O", 0.8073, 0.6757, 0.7044], ["O", 0.224, 0.4858, 0.4839], ["O", 0.9662, 0.7274, 0.9232], ["O", 0.4107, 0.3536, 0.2656], ["Sc", 0.0275, 0.3506, 0.0805], ["O", 0.0104, 0.164, 0.7075], ["O", 0.2952, 0.9912, 0.5485], ["O", 0.9855, 0.1526, 0.097], ["O", 0.6514, 0.4229, 0.037], ["O", 0.481, 0.3611, 0.7374], ["Sc", 0.1221, 0.8153, 0.8756], ["Sc", 0.4646, 0.7138, 0.1693], ["Sc", 0.0311, 0.6604, 0.0853], ["Sc", 0.3914, 0.4686, 0.6044], ["O", 0.0907, 0.6835, 0.2699], ["O", 0.3528, 0.8604, 0.1971], ["Ga", 0.5765, 0.7467, 0.6827], ["Sc", 0.3782, 0.0276, 0.2579], ["O", 0.409, 0.6273, 0.5002], ["Ga", 0.0126, 0.9975, 0.7107], ["O", 0.3112, 0.8831, 0.8913], ["Ga", 0.0808, 0.4469, 0.5593], ["O", 0.4201, 0.8184, 0.681], ["O", 0.883, 0.3742, 0.182], ["O", 0.115, 0.5089, 0.0426], ["Ga", 0.5286, 0.3405, 0.3919], ["Sc", 0.7334, 0.494, 0.1912], ["O", 0.0137, 0.4888, 0.7078], ["Sc", 0.0656, 0.1885, 0.8743], ["O", 0.5876, 0.5912, 0.2263], ["O", 0.9733, 0.5061, 0.4479], ["Sc", 0.6127, 0.0401, 0.7786], ["O", 0.7086, 0.0639, 0.2708], ["O", 0.8011, 0.403, 0.6072], ["O", 0.4538, 0.6496, 0.9954], ["O", 0.6499, 0.3284, 0.2701], ["Sc", 0.4167, 0.1231, 0.5163], ["O", 0.5287, 0.0181, 0.9305], ["O", 0.9491, 0.7881, 0.4739], ["O", 0.8833, 0.906, 0.73], ["Sc", 0.6373, 0.8897, 0.3454], ["Sc", 0.9272, 0.9371, 0.3551], ["Ga", 0.707, 0.1253, 0.4277], ["O", 0.2259, 0.0378, 0.1285], ["O", 0.5029, 0.7671, 0.3487], ["O", 0.5674, 0.4524, 0.5097], ["Sc", 0.9707, 0.1783, 0.5162], ["O", 0.7922, 0.8036, 0.3104], ["O", 0.7058, 0.194, 0.0638], ["O", 0.4717, 0.1132, 0.1337], ["Sc", 0.5397, 0.2936, 0.1238]]}, "structure_after_r2scan": {"lattice_angstrom": [[11.158, -0.106, -0.021], [-0.106, 11.171, 0.005], [-0.021, 0.005, 11.04]], "sites_fractional": [["Sc", 0.1357, 0.489, 0.8445], ["O", 0.9556, 0.1212, 0.3221], ["O", 0.9539, 0.8892, 0.1664], ["Sc", 0.6354, 0.0261, 0.0784], ["Sc", 0.9233, 0.6589, 0.3514], ["Sc", 0.7775, 0.7868, 0.1264], ["O", 0.0146, 0.0098, 0.5333], ["Sc", 0.3508, 0.0186, 0.9952], ["Sc", 0.6381, 0.332, 0.6699], ["O", 0.9378, 0.3214, 0.922], ["Ga", 0.8261, 0.4192, 0.4468], ["O", 0.59, 0.214, 0.5012], ["Sc", 0.5985, 0.5577, 0.9209], ["Sc", 0.1214, 0.1267, 0.242], ["Sc", 0.4082, 0.8256, 0.494], ["Sc", 0.2947, 0.4398, 0.1305], ["O", 0.7673, 0.9852, 0.4866], ["Sc", 0.5817, 0.6178, 0.4098], ["Sc", 0.8075, 0.7856, 0.8525], ["O", 0.2646, 0.4302, 0.7383], ["O", 0.0975, 0.2905, 0.4976], ["O", 0.7593, 0.5479, 0.3751], ["O", 0.4057, 0.3592, 0.0131], ["Sc", 0.8116, 0.8242, 0.5834], ["O", 0.1461, 0.8978, 0.6971], ["O", 0.6136, 0.8617, 0.1585], ["Ga", 0.8464, 0.5165, 0.7137], ["O", 0.1164, 0.9587, 0.335], ["O", 0.7235, 0.4532, 0.8124], ["O", 0.5105, 0.6109, 0.7556], ["O", 0.6966, 0.2019, 0.7853], ["O", 0.8675, 0.6301, 0.1672], ["O", 0.2048, 0.6557, 0.8306], ["Sc", 0.3425, 0.3019, 0.8483], ["Sc", 0.1802, 0.8454, 0.2085], ["Sc", 0.3715, 0.7114, 0.8453], ["O", 0.7907, 0.9381, 0.9967], ["O", 0.8204, 0.2531, 0.4224], ["O", 0.3258, 0.5943, 0.2203], ["O", 0.2919, 0.1202, 0.8533], ["Sc", 0.2517, 0.3198, 0.3871], ["O", 0.6355, 0.7613, 0.5262], ["O", 0.241, 0.7937, 0.4365], ["O", 0.1717, 0.3195, 0.9294], ["Sc", 0.7604, 0.3084, 0.925], ["Sc", 0.8209, 0.2124, 0.2229], ["O", 0.0435, 0.9953, 0.9005], ["O", 0.4756, 0.0715, 0.6802], ["Sc", 0.2519, 0.627, 0.3792], ["O", 0.3843, 0.3083, 0.5088], ["Ga", 0.1497, 0.9169, 0.5039], ["O", 0.2799, 0.1464, 0.3566], ["O", 0.1657, 0.3215, 0.2133], ["Ga", 0.9469, 0.9929, 0.0371], ["O", 0.1509, 0.7846, 0.0481], ["O", 0.4902, 0.9965, 0.4062], ["Sc", 0.3231, 0.9736, 0.7308], ["O", 0.6619, 0.8622, 0.7531], ["O", 0.7085, 0.6878, 0.9738], ["O", 0.804, 0.6721, 0.6992], ["O", 0.2244, 0.4863, 0.4869], ["O", 0.9625, 0.7235, 0.9238], ["O", 0.4115, 0.3588, 0.2674], ["Sc", 0.0291, 0.352, 0.0839], ["O", 0.0047, 0.1622, 0.7126], ["O", 0.2954, 0.9923, 0.5489], ["O", 0.9924, 0.153, 0.0854], ["O", 0.6513, 0.4219, 0.0365], ["O", 0.4829, 0.3597, 0.7429], ["Sc", 0.1188, 0.8114, 0.8734], ["Sc", 0.467, 0.7178, 0.1636], ["Sc", 0.0318, 0.6578, 0.0864], ["Sc", 0.3965, 0.4738, 0.6121], ["O", 0.0913, 0.6824, 0.2703], ["O", 0.359, 0.8691, 0.1794], ["Ga", 0.5723, 0.7444, 0.6809], ["Sc", 0.3791, 0.0317, 0.2584], ["O", 0.4086, 0.6303, 0.4997], ["Ga", 0.0134, 0.9966, 0.7117], ["O", 0.3077, 0.8766, 0.8894], ["Ga", 0.0791, 0.4467, 0.5573], ["O", 0.4183, 0.8172, 0.6814], ["O", 0.882, 0.3754, 0.181], ["O", 0.1186, 0.5082, 0.0433], ["Ga", 0.5285, 0.3438, 0.3958], ["Sc", 0.7338, 0.4967, 0.1903], ["O", 0.014, 0.4911, 0.7057], ["Sc", 0.0604, 0.1871, 0.8835], ["O", 0.5917, 0.5979, 0.2223], ["O", 0.973, 0.504, 0.444], ["Sc", 0.6154, 0.0365, 0.7802], ["O", 0.7054, 0.0641, 0.2713], ["O", 0.8054, 0.3952, 0.6071], ["O", 0.4508, 0.6453, 0.9911], ["O", 0.6487, 0.3315, 0.2724], ["Sc", 0.4168, 0.1258, 0.5185], ["O", 0.5287, 0.0121, 0.9314], ["O", 0.9537, 0.7911, 0.4747], ["O", 0.8836, 0.9021, 0.7287], ["Sc", 0.6369, 0.8903, 0.3442], ["Sc", 0.9278, 0.9401, 0.3536], ["Ga", 0.7028, 0.1247, 0.4301], ["O", 0.2266, 0.0404, 0.1307], ["O", 0.4984, 0.7691, 0.3444], ["O", 0.5688, 0.4576, 0.5127], ["Sc", 0.9671, 0.1788, 0.5204], ["O", 0.79, 0.8029, 0.3143], ["O", 0.7094, 0.1947, 0.0653], ["O", 0.4751, 0.1151, 0.1341], ["Sc", 0.5385, 0.2946, 0.1248]]}, "run_times": ["r²SCAN and HSE06 on the channel's crystal in our DFT code (4 atoms): 11 s on 16 vCPUs (Intel Xeon).", "melt and quench of the insulator on the channel with PET-MAD, 10 runs (292 atoms): 1,107 to 1,439 s each on 16 vCPUs (AMD EPYC).", "r²SCAN relaxation of the stack in our DFT code, 10 runs (382 atoms): 378 to 1,199 s each on 16 vCPUs (Intel Xeon).", "melt, quench and vibrations of the glass with PET-MAD, on its energy's gradient, 6 runs (110 atoms): 4,109 to 4,244 s each on 4 vCPUs (AMD EPYC).", "r²SCAN relaxation of the glass in our DFT code, 6 runs (110 atoms): 87 to 909 s each on 16 vCPUs (AMD EPYC, Intel Xeon).", "levels of the glass in our DFT code, once with HSE06 and twice with dielectric-dependent PBE0, 6 runs (110 atoms): 271 to 632 s each on 16 vCPUs (AMD EPYC)."]}